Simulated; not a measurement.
{"formula": "EuAuAs", "space_group": "P6_3/mmc", "property": "orbital make-up of the electronic states", "method": {"name": "r²SCAN, with Löwdin's projections of the states", "program": "our DFT code", "known_error": "In our tests on 61 crystals, our DFT code and VASP agreed within 0.05 eV on a centre and 1 point on a share nine times in ten, but another choice of orbitals often changes a share by 10 to 60% of itself, and typically moves a centre by 0.1 eV, or by 0.3 for an early metal's d and 0.7 for a metal's p."}, "notes": ["Our DFT code projects the states on free atoms' orbitals, made orthogonal by Löwdin's method, and our own script averages over energy, so counts and shares are approximate.", "A shell's centre is the mean energy of the middle 80% of its filled states, over all its element's atoms, and its marks are the means around their 10% and 90% points. Its count includes its share of the bonds, so a formally empty shell has one too.", "Energies are from the Fermi level, and states are counted down to −12 eV, or −17 for Eu 5d, As 4s and As 4p. A shell may have gaps between its marks, so its centre is a mean and needn't be a level. Weight in a distant band can pull a mark far out, and the centre too.", "Densities of states are of both spins, and are converged to about 5%, except beside narrow peaks and in dips. Those at the Fermi level are averaged over about 0.1 eV, so beside a steep edge they take in its tail.", "The rest of the states lies in shells that aren't named, such as most elements' outer s, or in no orbital, as between the atoms. Most metals' empty p shells aren't projected on, so their neighbours' counts and shares take in part of that weight.", "The d shell of Eu is wide enough to take in part of the neighbours' states, so its weight in the filled states and at the Fermi level can be too high.", "These states are calculated without spin–orbit coupling, which would split Au 5d and Eu 4f.", "The remaining notes are on the crystal's structure and ground state.", "r²SCAN puts Eu's filled 4f levels too high, which narrows the gap of a compound of divalent Eu or closes it, and its volume can be 5% too small.", "r²SCAN can choose the wrong magnetic order in a metal."], "structure": {"cell": {"a": 4.46, "c": 8.241}, "sites": [["Eu", "2a", 0, 0, 0], ["Au", "2c", "1/3", "2/3", 0.25], ["As", "2d", "1/3", "2/3", 0.75]], "relaxed_in": "r²SCAN", "starting_structure": "a calculated one from the Materials Project"}, "values": {"filled_shells": {"Eu 5d": {"electrons_per_atom": 1.5, "centre_eV": null, "lower_mark_eV": null, "upper_mark_eV": -1.2}, "Eu 4f": {"electrons_per_atom": 6.9, "centre_eV": -0.42, "lower_mark_eV": -0.5, "upper_mark_eV": -0.3}, "Au 5d": {"electrons_per_atom": 9.5, "centre_eV": -5.52, "lower_mark_eV": -6.6, "upper_mark_eV": -4.0}, "As 4s": {"electrons_per_atom": 1.6, "centre_eV": -11.76, "lower_mark_eV": -12.4, "upper_mark_eV": -6.6}, "As 4p": {"electrons_per_atom": 3.9, "centre_eV": -3.61, "lower_mark_eV": -6.7, "upper_mark_eV": -1.6}}, "states_at_the_fermi_level_per_eV_per_atom": 0.14, "mean_states_per_eV_per_atom_in_ranges_from_the_fermi_level": {"−1.5 to 0 eV": 1.64, "−0.3 to 0 eV": 0.29, "0 to 0.3 eV": 0.28, "0 to 1.5 eV": 0.46}, "shares_at_the_fermi_level_percent": {"Eu 5d": 46, "Eu 4f": 22, "As 4p": 13, "Au 5d": 5, "As 4s": 1, "the rest": 14}, "states_at_the_fermi_level_per_eV_per_atom_of_its_element": {"Eu 5d": 0.19, "Eu 4f": 0.09, "Au 5d": 0.019, "As 4s": 0.006, "As 4p": 0.053}}, "ground_state": {"method": "r²SCAN", "program": "our DFT code", "energy_above_hull_meV_per_atom": 0, "magnetic_order": "ferromagnetic"}, "notes_on_the_results": {"notes": ["Part of Eu 5d lies far down, among the s bands, which pull its lower mark down to −10.8 eV, and can pull its centre too, which comes out at −4.24 eV, so neither is given as a value.", "Within 1.5 eV of the Fermi level the density of states, per eV and atom and averaged over about 0.1 eV, is highest (9.74) at −0.40 eV. It stays above half of that from −0.53 to −0.33 eV. Within 1.5 eV of the Fermi level it is lowest (0.069) at −0.75 eV.", "The remaining notes are on the crystal's structure and ground state.", "Spin–orbit coupling takes the ground state's density of states at the Fermi level from 0.14 to 0.26 per eV per atom."]}, "run_times": {"this_property": ["Our DFT code, r²SCAN single point with density of states (6 atoms, 405 k-points, 2,312-point k-mesh for the density of states, spin-polarised): 25 s on 16 vCPUs (AMD EPYC)."]}}